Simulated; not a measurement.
{"formula": "CuCrO4", "space_group": "C2/c", "property": "infrared spectrum", "method": {"name": "r²SCAN, from the harmonic vibrations at Γ and the Born charges, with those charges from Berry phases, and with the electronic permittivity in HSE06", "program": "dft", "known_error": "In our tests of r²SCAN on 200 measured infrared and Raman lines of 41 crystals, half of the frequencies were within 1.6% and nine in ten within 7%, soft ones worst, but no intensity was compared with a measurement; none of those tests was on a magnet."}, "notes": ["In our tests HSE06's electronic permittivity was 5% below the measured one in MnO, and 7 to 25% below PBEsol+U's in four oxides.", "By symmetry, the optical modes are 7Ag + 8Bg, seen in Raman spectra alone; and 9Au + 9Bu, seen in infrared spectra alone.", "Only a few kinds of bond are examined in naming a mode's motion, so it may also stretch others.", "The lines are at their harmonic, transverse frequencies. Stability away from Γ wasn't calculated. Intensities are areas, averaged over directions and for a mole of the formula as it's written. A relative one has the largest as 100, and is null where symmetry forbids the line. Brackets give the direction of the field that is absorbed. Only the main shares of the kinetic energy are given.", "The remaining notes are on the crystal's structure and ground state.", "r²SCAN can choose the wrong magnetic order, or give one to a crystal that really has none."], "caution": "Some of these results are doubtful; see the notes after them.", "structure": {"cell": {"a": 8.544, "b": 4.722, "c": 8.626, "beta": 90.81}, "sites": [["Cu", "4c", 0.25, 0.25, 0], ["Cr", "4e", 0, 0.0272, 0.25], ["O", "8f", 0.0586, 0.2286, 0.1063], ["O", "8f", 0.1454, 0.174, 0.8109]], "relaxed_in": "r²SCAN", "starting_structure": "a calculated one from the Open Quantum Materials Database"}, "values": {"infrared_active_lines": 18, "strongest_line_cm-1": 880, "its_intensity_km_per_mol": 1699, "total_intensity_km_per_mol": 4689, "highest_polar_longitudinal_frequency_cm-1": 1013, "lines": [{"frequency_cm-1": 64, "symmetry": "Ag", "relative_intensity": null, "raman_active": true, "kinetic_energy": "O 57%, Cr 43%", "motion": "shifts CrO₄ groups"}, {"frequency_cm-1": 96, "symmetry": "Bg", "relative_intensity": null, "raman_active": true, "kinetic_energy": "O 81%, Cr 19%"}, {"frequency_cm-1": 108, "symmetry": "Bu (⊥ b)", "relative_intensity": 0, "raman_active": false, "kinetic_energy": "Cu 81%, O 17%"}, {"frequency_cm-1": 135, "symmetry": "Au (∥ b)", "relative_intensity": 0, "raman_active": false, "kinetic_energy": "Cu 57%, O 36%"}, {"frequency_cm-1": 165, "symmetry": "Au (∥ b)", "relative_intensity": 0, "raman_active": false, "kinetic_energy": "Cu 66%, O 25%"}, {"frequency_cm-1": 166, "symmetry": "Bu (⊥ b)", "relative_intensity": 1, "raman_active": false, "kinetic_energy": "O 85%", "motion": "turns CrO₄ groups"}, {"frequency_cm-1": 176, "symmetry": "Bg", "relative_intensity": null, "raman_active": true, "kinetic_energy": "O 82%, Cr 18%", "motion": "turns CrO₄ groups"}, {"frequency_cm-1": 211, "symmetry": "Bu (⊥ b)", "relative_intensity": 2, "raman_active": false, "kinetic_energy": "O 69%, Cu 29%", "motion": "turns CrO₄ groups"}, {"frequency_cm-1": 223, "symmetry": "Bg", "relative_intensity": null, "raman_active": true, "kinetic_energy": "O 78%, Cr 22%"}, {"frequency_cm-1": 224, "symmetry": "Au (∥ b)", "relative_intensity": 2, "raman_active": false, "kinetic_energy": "Cu 75%, O 24%"}, {"frequency_cm-1": 228, "symmetry": "Ag", "relative_intensity": null, "raman_active": true, "kinetic_energy": "O 100%", "motion": "turns CrO₄ groups"}, {"frequency_cm-1": 250, "symmetry": "Bg", "relative_intensity": null, "raman_active": true, "kinetic_energy": "O 51%, Cr 49%", "motion": "shifts CrO₄ groups"}, {"frequency_cm-1": 293, "symmetry": "Au (∥ b)", "relative_intensity": 0, "raman_active": false, "kinetic_energy": "O 86%", "motion": "bends CrO₄ groups"}, {"frequency_cm-1": 313, "symmetry": "Bu (⊥ b)", "relative_intensity": 4, "raman_active": false, "kinetic_energy": "O 40%, Cu 36%, Cr 24%"}, {"frequency_cm-1": 324, "symmetry": "Bu (⊥ b)", "relative_intensity": 4, "raman_active": false, "kinetic_energy": "O 45%, Cu 32%, Cr 23%"}, {"frequency_cm-1": 368, "symmetry": "Ag", "relative_intensity": null, "raman_active": true, "kinetic_energy": "O 95%", "motion": "bends CrO₄ groups"}, {"frequency_cm-1": 368, "symmetry": "Au (∥ b)", "relative_intensity": 0, "raman_active": false, "kinetic_energy": "O 88%", "motion": "bends CrO₄ groups"}, {"frequency_cm-1": 395, "symmetry": "Ag", "relative_intensity": null, "raman_active": true, "kinetic_energy": "O 91%", "motion": "bends CrO₄ groups"}, {"frequency_cm-1": 406, "symmetry": "Bg", "relative_intensity": null, "raman_active": true, "kinetic_energy": "O 91%", "motion": "bends CrO₄ groups"}, {"frequency_cm-1": 420, "symmetry": "Au (∥ b)", "relative_intensity": 0, "raman_active": false, "kinetic_energy": "O 65%, Cu 35%", "motion": "stretches Cu–O"}, {"frequency_cm-1": 439, "symmetry": "Ag", "relative_intensity": null, "raman_active": true, "kinetic_energy": "O 89%", "motion": "bends CrO₄ groups"}, {"frequency_cm-1": 441, "symmetry": "Bg", "relative_intensity": null, "raman_active": true, "kinetic_energy": "O 78%, Cr 22%", "motion": "bends CrO₄ groups"}, {"frequency_cm-1": 457, "symmetry": "Bu (⊥ b)", "relative_intensity": 3, "raman_active": false, "kinetic_energy": "O 67%, Cu 20%", "motion": "stretches Cu–O"}, {"frequency_cm-1": 468, "symmetry": "Bu (⊥ b)", "relative_intensity": 3, "raman_active": false, "kinetic_energy": "O 68%, Cu 19%", "motion": "bends CrO₄ groups"}, {"frequency_cm-1": 509, "symmetry": "Au (∥ b)", "relative_intensity": 0, "raman_active": false, "kinetic_energy": "O 71%, Cu 16%", "motion": "bends CrO₄ groups"}, {"frequency_cm-1": 857, "symmetry": "Ag", "relative_intensity": null, "raman_active": true, "kinetic_energy": "O 68%, Cr 32%", "motion": "stretches Cr–O antisymmetrically"}, {"frequency_cm-1": 874, "symmetry": "Au (∥ b)", "relative_intensity": 58, "raman_active": false, "kinetic_energy": "O 70%, Cr 30%", "motion": "stretches Cr–O antisymmetrically"}, {"frequency_cm-1": 879, "symmetry": "Bg", "relative_intensity": null, "raman_active": true, "kinetic_energy": "O 67%, Cr 33%", "motion": "stretches Cr–O antisymmetrically"}, {"frequency_cm-1": 880, "symmetry": "Bu (⊥ b)", "relative_intensity": 100, "raman_active": false, "kinetic_energy": "O 68%, Cr 32%", "motion": "stretches Cr–O antisymmetrically"}, {"frequency_cm-1": 888, "symmetry": "Bu (⊥ b)", "relative_intensity": 99, "raman_active": false, "kinetic_energy": "O 69%, Cr 31%", "motion": "stretches Cr–O antisymmetrically"}, {"frequency_cm-1": 907, "symmetry": "Au (∥ b)", "relative_intensity": 0, "raman_active": false, "kinetic_energy": "O 99%", "motion": "stretches Cr–O symmetrically"}, {"frequency_cm-1": 908, "symmetry": "Ag", "relative_intensity": null, "raman_active": true, "kinetic_energy": "O 100%", "motion": "stretches Cr–O symmetrically"}, {"frequency_cm-1": 978, "symmetry": "Bg", "relative_intensity": null, "raman_active": true, "kinetic_energy": "O 72%, Cr 28%", "motion": "stretches Cr–O antisymmetrically"}]}, "ground_state": {"method": "r²SCAN", "program": "dft", "energy_above_hull_meV_per_atom": 51, "magnetic_order": "antiferromagnetic"}, "notes_on_the_results": {"notes": ["The second strongest line, at 888 cm⁻¹, is 99% as strong as the strongest, so a small error could make them change places.", "The Born charges, as means over directions and each element's atoms, are 2.09 for Cu, 3.96 for Cr and −1.51 for O. A line's dipole needn't follow from the mean Born charges, since their principal values run from 0.76 to 2.89 for Cu and from −3.75 to −0.33 for O.", "The remaining notes are on the crystal's structure and ground state.", "The crystal's relaxation moved far from the starting structure.", "The crystal lies 51 meV per atom above another structure of this formula, one from our own calculations in space group C2/c too but with its atoms arranged differently.", "Another structure of this formula, one from the Materials Project in space group Cmcm, lies 39 meV per atom below the crystal.", "Without a U, the gap in r²SCAN of a compound with moments on an open d shell can be several times too narrow."]}, "run_times": {"this_property": ["r²SCAN finite-difference Γ-point phonons with their ground state (24 atoms, 72 k-points, spin-polarised): 21 min on 16 vCPUs (Intel Xeon).", "r²SCAN single point with Berry-phase polarisation, 19 runs (24 atoms, 200 k-points, spin-polarised): 41 s to 5.6 min each on 16 vCPUs (Intel Xeon), summing to 51 min.", "HSE06 single point (24 atoms, 24 k-points, spin-polarised): 2.2 min on 16 vCPUs (Intel Xeon).", "HSE06 DFPT permittivity and Born charges with their ground state (24 atoms, 24 k-points, further k-points of its own for the field's response, spin-polarised): 12 min on 32 vCPUs (Intel Xeon).", "Together these used 26 vCPU-hours."]}}